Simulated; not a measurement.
{"formula": "MnCu7Zn4", "space_group": "P-1", "property": "Bader charges", "method": {"name": "r²SCAN, with Bader's analysis of the density", "program": "our DFT code", "known_error": "In our tests on over 100 crystals, our DFT code's and VASP's mean charges of an element differed by 0.01 e in the median, and by about 0.3 e at most, in perchlorates, where our DFT code's match a calculation with all the electrons."}, "notes": ["Sites are numbered by element in the order of the structure's list, and are given only where an element's atoms differ by 0.05 e or more.", "A Bader charge is not an oxidation state: in a salt it's usually smaller, and in an alloy it also counts how the atoms share the space.", "Our own script averages the atoms' charges, and gives any maximum of the density on a bond between two like atoms of a non-metal or metalloid to those atoms.", "Electrons between the atoms, as in an electride, count as an atom's unless the density has a maximum there.", "The remaining notes are on the crystal's structure and ground state.", "r²SCAN can give a metal moments that are too large, or that the real one lacks, and can choose the wrong order."], "values": {"mean_charges_e": {"Mn": 0.63, "Cu": -0.18, "Zn": 0.15}, "charges_of_unlike_sites_e": {"Cu1": -0.22, "Cu2": -0.16, "Cu3": -0.18, "Cu4": -0.17, "Zn1": 0.19, "Zn2": 0.11}, "mean_basin_volumes_Å3": {"Mn": 11.4, "Cu": 12.6, "Zn": 12.3}}, "structure": {"cell": {"a": 4.54, "b": 5.155, "c": 6.824, "alpha": 101.23, "beta": 107.91, "gamma": 89.87}, "sites": [["Mn", "1a", 0, 0, 0], ["Cu", "1c", 0, 0.5, 0], ["Cu", "2i", 0.1677, 0.9187, 0.6652], ["Cu", "2i", 0.3328, 0.3311, 0.334], ["Cu", "2i", 0.5001, 0.25, 0.0013], ["Zn", "2i", 0.1695, 0.4263, 0.6743], ["Zn", "2i", 0.3359, 0.8291, 0.333]], "relaxed_in": "r²SCAN", "starting_structure": "a calculated one from the Alexandria database"}, "ground_state": {"method": "r²SCAN", "program": "our DFT code", "energy_above_hull_meV_per_atom": 23, "magnetic_order": "antiferromagnetic"}, "run_times": {"this_property": ["Our DFT code, r²SCAN single point with Bader charges (24 atoms, 336 k-points, spin-polarised): 5.5 min on 16 vCPUs (AMD EPYC)."]}}